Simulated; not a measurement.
{"formula": "Ca2AgAu2", "space_group": "Immm", "property": "electric field gradients and quadrupole couplings", "method": {"name": "r²SCAN", "program": "dft", "known_error": "These runs use's own PAW data, which differ from the ground state's."}, "notes": ["The gradients are for atoms at rest. Vzz is the tensor's principal value of largest size. A coupling is the size of eQVzz/h, for the isotope's tabulated quadrupole moment Q (Stone, IAEA, INDC(NDS)-0833, 2021).", "Spin–orbit coupling is left out, which can move the gradients at and beside Au. In our tests it moved some heavy elements' by next to nothing, and Bi's in Bi₂Se₃ by over half."], "caution": "Some of these results are doubtful; see the notes after them.", "structure": {"cell": {"a": 4.258, "b": 6.577, "c": 8.382}, "sites": [["Ca", "4i", 0, 0, 0.2883], ["Ag", "2b", 0, 0.5, 0.5], ["Au", "4g", 0, 0.2871, 0]], "relaxed_in": "r²SCAN", "starting_structure": "a calculated one from the Open Quantum Materials Database"}, "values": {"sites": {"Ca": {"Vzz_1e21_V_per_m2": -1.21, "asymmetry": 0.69, "isotope": "43Ca", "quadrupole_coupling_size_MHz": 1.19, "highest_NQR_line_MHz": 0.243}, "Ag": {"Vzz_1e21_V_per_m2": 12.0, "asymmetry": 0.31}, "Au": {"Vzz_1e21_V_per_m2": 27.6, "asymmetry": 0.46, "Vzz_axis": "along c", "isotope": "197Au", "quadrupole_coupling_size_MHz": 365, "highest_NQR_line_MHz": 189}}}, "ground_state": {"method": "r²SCAN", "program": "dft", "energy_above_hull_meV_per_atom": 22, "magnetic_order": "none"}, "notes_on_the_results": {"notes": ["By Löwdin's projections in the DFT code, Au's d orbitals hold 9.72 electrons, and dxy + dx²−y² − (dxz + dyz)/2 − dz² is +0.01, with z along the axis of Vzz. These counts move charge from anions to cations, so they compare only between sites with like neighbours, and to about 0.03 electron. A positive imbalance makes Vzz more positive, but uneven p orbitals, which aren't counted, often outweigh it.", "The gradient at Au is less sure than the known error says. Those of linear gold(I) were 11 to 38% too small, and those of square-planar gold(III) up to 1.9 mm/s off, most of all where the measured one is near zero.", "At Ca and Ag, a coarser mesh of k-points may change the gradient by up to a quarter, or by 0.04 × 10²¹ V/m² where it is small."]}, "run_times": {"this_property": ["r²SCAN single point with electric field gradients (5 atoms, 3,600 k-points): 37 s on 4 vCPUs (Intel Xeon).", "r²SCAN single point with electric field gradients on a coarser k-mesh as a check (5 atoms, 1,728 k-points): 17 s on 4 vCPUs (Intel Xeon).", "r²SCAN single point (5 atoms, 768 k-points): 20 s on 4 vCPUs (AMD EPYC).", "Together these used 4.9 vCPU-minutes."]}}